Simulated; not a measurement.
{"formula": "LaPtZnGe2", "space_group": "P4/nmm", "property": "relaxed structure and formation energy", "method": {"name": "r²SCAN", "program": "dft", "known_error": "On alloys and other crystals with few anions or none in our tests, it missed measured formation enthalpies by 0.05 eV per atom and volumes by 1.5% on average. Its competing phases and elements may have used one too. Put on one zero, their energies agreed within 0.13 meV per atom in nine of ten, but about one magnetic run in fifty ended in another state."}, "notes": ["A learned potential took the relaxation's first steps, and DFT finished it. No distortion of lower symmetry was looked for, except any that an order of spins or orbitals brings, so the crystal may be unstable against one.", "The values with spin–orbit coupling rest on a further run, with no atom moved. All the others leave it out.", "The hull is built from a list of measured and predicted phases of these elements, in the same method. Most of those were relaxed by a learned potential and then loosely by DFT, which in a few left the potential's cell as it was.", "In our tests the cohesive energies of 22 transition metals missed by 0.4 eV per atom on average, and a compound carries its elements' errors in proportion.", "The states at the Fermi level are averaged over about 0.1 eV.", "A label such as Ge1 counts that element's sites, in the structure's order.", "The formation energy is relative to double hcp La, fcc Pt, hcp Zn and diamond Ge.", "Our list of phases has no other structure of this formula, so none was compared."], "structure": {"origin_choice": 2, "cell": {"a": 4.37, "c": 10.335}, "sites": [["La", "2c", 0.25, 0.25, 0.2585], ["Pt", "2c", 0.25, 0.25, 0.6191], ["Zn", "2a", 0.75, 0.25, 0], ["Ge", "2b", 0.75, 0.25, 0.5], ["Ge", "2c", 0.25, 0.25, 0.8604]], "relaxed_in": "r²SCAN", "before_relaxation": {"source": "a guess, made by putting other elements into another crystal's structure, and relaxing or resizing it with learned potentials", "space_group": "P4/nmm", "origin_choice": 2, "cell": {"a": 4.391, "c": 10.234}, "sites": [["La", "2c", 0.25, 0.25, 0.2589], ["Pt", "2c", 0.25, 0.25, 0.6187], ["Zn", "2a", 0.75, 0.25, 0], ["Ge", "2b", 0.75, 0.25, 0.5], ["Ge", "2c", 0.25, 0.25, 0.8622]]}}, "values": {"formation_energy_eV_per_atom": -0.847, "energy_above_hull_meV_per_atom": 0, "cohesive_energy_eV_per_atom": 4.62, "band_gap_eV": 0.0, "states_at_fermi_level_per_eV_per_atom": 0.29, "unenhanced_sommerfeld_coefficient_mJ_per_K2_per_mol_of_atoms": 0.68, "density_g_per_cm3": 9.16, "volume_Å3_per_atom": 19.74, "magnetic_order": "none", "formation_energy_with_spin_orbit_eV_per_atom": -0.84, "band_gap_with_spin_orbit_eV": 0.0, "states_at_fermi_level_with_spin_orbit_per_eV_per_atom": 0.28, "dimensions_of_bonding": 3, "is_polar": false, "nearest_neighbours_Å": {"Pt–Ge": 2.49, "Zn–Ge": 2.62, "La–Ge": 3.32}, "neighbours": {"La": "8 Ge (4 at 3.32 and 4 at 3.33 Å), 4 Pt at 3.34 Å and 4 Zn at 3.45 Å", "Pt": "5 Ge (1 at 2.49 and 4 at 2.51 Å) and 4 La at 3.34 Å", "Zn": "4 Ge at 2.62 Å, 4 Zn at 3.09 Å and 4 La at 3.45 Å", "Ge1": "4 Pt at 2.51 Å, 4 Ge at 3.09 Å and 4 La at 3.32 Å", "Ge2": "1 Pt at 2.49 Å, 4 Zn at 2.62 Å and 4 La at 3.33 Å"}, "shortest_distances_of_other_pairs_Å": {"Pt–Pt": 3.95}, "lowest_mixture_of_other_formulas": [{"formula": "LaPtGe2", "space_group": "Cmcm", "share_of_atoms": 0.706, "formation_energy_eV_per_atom": -1.011, "structure_is_by_analogy": true}, {"formula": "Pt2Zn11", "space_group": "I-43m", "share_of_atoms": 0.153, "formation_energy_eV_per_atom": -0.306, "structure_is_by_analogy": true}, {"formula": "La2Zn6Ge3", "space_group": "P-62m", "share_of_atoms": 0.129, "formation_energy_eV_per_atom": -0.513, "structure_is_from": "the Materials Project"}, {"formula": "Ge", "share_of_atoms": 0.012}], "energy_above_that_mixture_meV_per_atom": -20}, "notes_on_the_results": {"notes": ["The relaxed crystal is itself among the listed phases, one built by analogy with a form of LaPtAuGe₂.", "No lower state came from starting with parallel spins."]}, "run_times": {"relaxation_and_ground_state": ["The learned potential PET-MAD, first guess at the structure, which DFT may not use (10 atoms): 15 s on 4 vCPUs (AMD EPYC).", "r²SCAN single point, 5 runs (10 atoms): from 12 s (192 k-points, light settings) to 22 s (432 k-points) on 4 vCPUs (AMD EPYC), summing to 82 s.", "r²SCAN relaxation (10 atoms, 196 k-points, 5 steps): 11 s on 16 vCPUs (AMD EPYC).", "r²SCAN single point with band energies (10 atoms, 256 k-points, bands at 115 k-points): 10 s on 16 vCPUs (AMD EPYC).", "r²SCAN single point with density of states (10 atoms, 147 k-points, 1,176-point k-mesh for the density of states): 16 s on 16 vCPUs (AMD EPYC).", "r²SCAN+SOC single point with density of states (10 atoms, 147 k-points, 1,176-point k-mesh for the density of states): 29 s on 16 vCPUs (AMD EPYC).", "Together these used 24 vCPU-minutes."]}}